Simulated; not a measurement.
{"formula": "Ta2Nb3", "space_group": "Fmmm", "property": "Bader charges", "method": {"name": "r²SCAN, with Bader's analysis of the density", "program": "our DFT code", "known_error": "In our tests on over 100 crystals, our DFT code's and VASP's mean charges of an element differed by 0.01 e in the median, and by about 0.3 e at most, in perchlorates, where our DFT code's match a calculation with all the electrons."}, "notes": ["Sites are numbered by element in the order of the structure's list, and are given only where an element's atoms differ by 0.05 e or more.", "A Bader charge is not an oxidation state: in a salt it's usually smaller, and in an alloy it also counts how the atoms share the space.", "Our own script averages the atoms' charges, and gives any maximum of the density on a bond between two like atoms of a non-metal or metalloid to those atoms.", "Electrons between the atoms, as in an electride, count as an atom's unless the density has a maximum there.", "The values leave out spin–orbit coupling."], "values": {"mean_charges_e": {"Ta": -0.04, "Nb": 0.03}, "charges_of_unlike_sites_e": {"Nb1": -0.02, "Nb2": 0.05}, "mean_basin_volumes_Å3": {"Ta": 18.3, "Nb": 17.9}}, "structure": {"cell": {"a": 3.305, "b": 4.662, "c": 23.418}, "sites": [["Ta", "8i", 0, 0, 0.2003], ["Nb", "4a", 0, 0, 0], ["Nb", "8i", 0, 0, 0.3996]], "relaxed_in": "r²SCAN", "starting_structure": "a calculated one, made by putting other elements into a structure from the Materials Project or the Crystallography Open Database and relaxing it with the learned potential PET-OMat"}, "ground_state": {"method": "r²SCAN", "program": "our DFT code", "energy_above_hull_meV_per_atom": 3, "magnetic_order": "none"}, "run_times": {"this_property": ["Our DFT code, r²SCAN single point with Bader charges (5 atoms, 945 k-points): 20 s on 4 vCPUs (AMD EPYC)."]}}